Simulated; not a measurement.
{"formula": "Al2Si2O7", "space_group": "C2/m", "property": "Seebeck coefficient against doping and temperature", "of": {"carriers": "electrons"}, "method": {"name": "Boltzmann equation at a constant relaxation time, on HSE06's bands with spin–orbit coupling, as our own script fitted them to its levels and r²SCAN's", "program": "The DFT code and BoltzTraP2 26.3.1", "known_error": "In our only tests with gaps over 1 eV in r²SCAN, on three oxides and TiCoSb, whose gaps reach 2.2 eV, it fell short of all 14 measured coefficients, typically by a third."}, "notes": ["BoltzTraP2 interpolated the bands from 376 k-points that symmetry leaves distinct, and misses further points near the edges by about 1 meV.", "Each mass is that of one parabolic band with as many electrons and the same conductivity or Seebeck coefficient.", "The values without an axis are for grains of all orientations side by side. In so low a symmetry the axes are the conductivity's principal ones, which are found anew at each doping and temperature.", "While one sign of carrier conducts, the coefficient depends on how the relaxation time changes with energy, and not on its length. The second set of values has scattering in proportion to the density of states, which in doped crystals missed measurements by more, nearly always falling short, and sometimes had the wrong sign.", "The highest power factor is sought among the dopings of 10¹⁷ to 10²¹ per cm³ that give the coefficient the carriers' own sign, and leave the Fermi level within 0.5 eV of the gap.", "Doping only moves the Fermi level in the static crystal's bands, which is crude at 10²¹ per cm³. Phonon drag and polarons are left out, and whether the crystal can be so doped or so heated isn't calculated.", "The remaining notes are on the crystal's structure and ground state.", "The gap in r²SCAN is typically 20 to 30% too narrow, by our tests."], "caution": "Some of these results are doubtful; see the notes after them.", "values": {"net_doping_per_cm3": [1e+18, 1e+19, 1e+20, 1e+21], "seebeck_coefficient_microvolt_per_K": {"300 K": [-382, -194, -59, null], "600 K": [-472, -277, -109, null], "900 K": [-526, -329, -149, null]}, "seebeck_coefficient_with_scattering_by_density_of_states_microvolt_per_K": {"300 K": [-334, -153, -37, null], "600 K": [-424, -232, -75, null], "900 K": [-476, -281, -108, null]}, "seebeck_coefficient_by_axis_microvolt_per_K": {"best conducting": {"300 K": [-382, -194, -59, null], "600 K": [-472, -278, -109, null], "900 K": [-526, -329, -149, null]}, "second": {"300 K": [-382, -194, -59, null], "600 K": [-472, -277, -109, null], "900 K": [-526, -329, -149, null]}, "third": {"300 K": [-382, -193, -58, null], "600 K": [-472, -277, -109, null], "900 K": [-525, -329, -148, null]}}, "conductivity_over_relaxation_time_1e18_per_ohm_m_s": {"300 K": [0.066, 0.66, 6.3, null], "600 K": [0.065, 0.64, 6.2, null], "900 K": [0.063, 0.63, 6.1, null]}, "conductivity_over_relaxation_time_by_axis_1e18_per_ohm_m_s": {"best conducting": {"300 K": [0.07, 0.7, 6.7, null], "600 K": [0.069, 0.68, 6.6, null], "900 K": [0.067, 0.67, 6.5, null]}, "second": {"300 K": [0.066, 0.66, 6.3, null], "600 K": [0.064, 0.64, 6.2, null], "900 K": [0.063, 0.63, 6.1, null]}, "third": {"300 K": [0.063, 0.62, 6.0, null], "600 K": [0.061, 0.61, 5.9, null], "900 K": [0.06, 0.59, 5.8, null]}}, "fermi_level_above_the_conduction_band_bottom_eV": {"300 K": [-0.05, 0.02, 0.18, null], "600 K": [-0.15, -0.03, 0.17, null], "900 K": [-0.28, -0.09, 0.15, null]}, "conductivity_mass_in_electron_masses": {"300 K": [0.43, 0.43, 0.45, null], "600 K": [0.44, 0.44, 0.45, null], "900 K": [0.45, 0.45, 0.46, null]}, "seebeck_mass_in_electron_masses": {"300 K": [0.42, 0.42, 0.43, null], "600 K": [0.42, 0.42, 0.43, null], "900 K": [0.43, 0.43, 0.43, null]}, "highest_power_factor_over_relaxation_time_1e10_W_per_m_K2_s": {"300 K": 2.7, "600 K": 7.5, "900 K": 14}, "doping_at_that_power_factor_per_cm3": {"300 K": 2e+19, "600 K": 7e+19, "900 K": 1e+20}, "seebeck_coefficient_at_that_power_factor_microvolt_per_K": {"300 K": -131, "600 K": -132, "900 K": -133}, "gap_of_these_bands_eV": 7.3}, "structure": {"cell": {"a": 6.014, "b": 7.963, "c": 4.63, "beta": 104.07}, "sites": [["Al", "4g", 0, 0.3137, 0], ["Si", "4i", 0.233, 0, 0.4004], ["O", "2c", 0, 0, 0.5], ["O", "4i", 0.413, 0, 0.7333], ["O", "8j", 0.2307, 0.1702, 0.2038]], "relaxed_in": "r²SCAN", "starting_structure": "a calculated one from the Open Quantum Materials Database"}, "ground_state": {"method": "r²SCAN", "program": "dft", "energy_above_hull_meV_per_atom": 81, "magnetic_order": "none"}, "notes_on_the_results": {"notes": ["The bands are r²SCAN's, corrected by a fit to HSE06's own levels at 65 k-points. Near the edges the fit misses a point that is left out of it by about 2 meV, on average.", "The bands have a gap of 7.30 eV, against a gap of 6.22 eV in r²SCAN with spin–orbit coupling.", "Within 0.3 eV of their bottom, the conduction bands have minima at Γ (one valley).", "A null Seebeck coefficient at one doping is where the Fermi level would lie over 0.5 eV beyond the gap, which wasn't calculated.", "The remaining notes are on the crystal's structure and ground state.", "Another structure of this formula, one from the Materials Project in space group C2/c, lies 73 meV per atom below the crystal."]}, "run_times": {"this_property": ["r²SCAN+SOC single point with band energies, 6 runs (11 atoms, 80 k-points): from 5 s (bands at 9 k-points) to 13 s (bands at 124 k-points) on 16 vCPUs (AMD EPYC), summing to 54 s.", "Gaussian-process model of a hybrid's correction to the bands, 3 runs: 2 to 3 s each on 4 vCPUs (Intel Xeon), summing to 7 s.", "HSE06+SOC single point with band energies, 2 runs (11 atoms, 48 k-points, light settings): 29 s (bands at 28 k-points) and 38 s (bands at 20 k-points) on 16 vCPUs (AMD EPYC).", "BoltzTraP2, band interpolation and Boltzmann transport (11 atoms, 7 bands, 376 irreducible k-points): 9 s on 4 vCPUs (Intel Xeon).", "BoltzTraP2, band interpolation and search for valleys (11 atoms, 7 bands, 376 irreducible k-points): 6 s on 4 vCPUs (Intel Xeon).", "Together these used 34 vCPU-minutes."]}}